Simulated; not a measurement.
{"formula": "Ba2BiSb2", "space_group": "Immm", "property": "surface energy and work function", "of": {"face": "(0 1 1)", "termination": "Sb, with Ba at 0.11 Å beneath it as cut"}, "method": {"name": "r²SCAN+rVV10 on a slab", "program": "dft", "known_error": "In our r²SCAN tests, work functions were 0.2 eV too low on average and up to 0.7 (37 faces of 16 crystals), and five elements' mean surface energies within 21% of measurement; compounds' are untested."}, "notes": ["The surface stress is rough: in our test on one face of a metal, it went from 0.8 to 1.9 N/m with the mesh and the thickness.", "The cut breaks 13.3 Ba–Sb (3.60 Å) and 3.3 Sb–Sb (3.08 Å) bonds per nm², for the two new faces together.", "The slab is bare and stoichiometric. A learned potential (PET-OMat) chose its cut and starting positions, from which r²SCAN+rVV10 relaxed it. A reconstruction may have been missed, and no other thickness was tried.", "The values leave out spin–orbit coupling."], "caution": "Some of these results are doubtful; see the notes after them.", "structure": {"cell": {"a": 4.771, "b": 7.622, "c": 10.057}, "sites": [["Ba", "4i", 0, 0, 0.2796], ["Bi", "2b", 0, 0.5, 0.5], ["Sb", "4g", 0, 0.2982, 0]], "relaxed_in": "r²SCAN+rVV10", "starting_structure": "a measured one from the Crystallography Open Database", "slab": {"atoms": 15, "thickness_A": 18.2, "surface_cell": {"a": 4.77, "b": 6.75, "gamma": 69.3}}}, "values": {"surface_energy_J_per_m2": 0.47, "work_function_eV": 3.27, "tensile_surface_stress_averaged_over_directions_N_per_m": 0.6, "outer_atoms_move_out_from_slab_middle_A": {"Sb": -0.03}}, "ground_state": {"method": "r²SCAN+rVV10", "program": "dft", "energy_above_hull_meV_per_atom": 0, "magnetic_order": "none"}, "notes_on_the_results": {"notes": ["Another cut of this face, which the learned potential puts about as low or lower, wasn't calculated to the end or failed a check."]}, "run_times": {"this_property": ["The learned potential PET-OMat, first guess at the structure, which DFT may not use (5 atoms): 12 s on 4 vCPUs (AMD EPYC).", "The learned potential PET-OMat, screening and relaxations of candidate slabs, 4 runs (at most 112 atoms): from 27 s (1 face) to 1.9 min (12 faces) on 16 vCPUs, summing to 3.6 min.", "r²SCAN+rVV10 relaxation in a fixed cell, 6 runs (cell with vacuum): from 27 s (15 atoms, 64 k-points, 5 steps) to 2.2 min (40 atoms, 18 k-points, 10 steps) on 16 vCPUs (AMD EPYC), summing to 7.9 min.", "r²SCAN+rVV10 single point, 12 runs: from 17 s (5 atoms, 1,296 k-points) to 1.9 min (40 atoms, 45 k-points, cell with vacuum) on 16 vCPUs (AMD EPYC), summing to 11 min.", "Together these used 6.1 vCPU-hours.", "These runs were for 6 cuts of its faces together."]}}